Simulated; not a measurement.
{"formula": "Sr2Au4In3Sn", "space_group": "P-4m2", "property": "relaxed structure and formation energy", "method": {"name": "r²SCAN", "program": "our DFT code", "known_error": "On alloys and other crystals with few anions or none in our tests, it missed measured formation enthalpies by 0.05 eV per atom and volumes by 1.5% on average. Its competing phases and elements may have used any of our builds. Put on one zero, their energies agreed within 0.13 meV per atom in nine of ten, but about one magnetic run in fifty ended in another state."}, "notes": ["A learned potential took the relaxation's first steps, and DFT finished it. No distortion of lower symmetry was looked for, except any that an order of spins or orbitals brings, so the crystal may be unstable against one.", "The values with spin–orbit coupling rest on a further run, with no atom moved. All the others leave it out. In our tests on six compounds, our DFT code and VASP differed by 0.01 eV per atom on average in the coupling's effect on the formation energy.", "The hull is built from a list of measured and predicted phases of these elements, in the same method. Most of those were relaxed by a learned potential and then loosely by DFT, which in a few left the potential's cell as it was.", "In our tests the cohesive energies of 22 transition metals missed by 0.4 eV per atom on average, and a compound carries its elements' errors in proportion.", "The states at the Fermi level are averaged over about 0.1 eV.", "A label such as Au1 counts that element's sites, in the structure's order.", "The formation energy is relative to fcc Sr (ferromagnetic in r²SCAN, unlike the real metal; the moments lower that metal by about 8 meV per Sr atom), fcc Au, tetragonal In and grey Sn.", "Our list of phases has no other structure of this formula, so none was compared.", "r²SCAN puts grey tin, the reference for Sn, about 0.1 eV per atom too far below white tin, the metal (against the real difference in Mehl et al., arXiv:2010.07168). So a metal's formation energy can be about 0.1 eV too high for each Sn atom, as our fit to measured intermetallics also finds, with a wide scatter. That changes its energy above the hull only where elemental Sn is a competing phase."], "structure": {"cell": {"a": 4.75, "c": 11.137}, "sites": [["Sr", "2g", 0, 0.5, 0.2429], ["Au", "1a", 0, 0, 0], ["Au", "1b", 0.5, 0.5, 0], ["Au", "2g", 0, 0.5, 0.6343], ["In", "1c", 0.5, 0.5, 0.5], ["In", "2g", 0, 0.5, 0.8766], ["Sn", "1d", 0, 0, 0.5]], "relaxed_in": "r²SCAN", "before_relaxation": {"source": "a calculated one from the Alexandria database", "space_group": "P-4m2", "cell": {"a": 4.762, "c": 11.394}, "sites": [["Sr", "2g", 0, 0.5, 0.2418], ["Au", "1a", 0, 0, 0], ["Au", "1b", 0.5, 0.5, 0], ["Au", "2g", 0, 0.5, 0.6367], ["In", "1c", 0.5, 0.5, 0.5], ["In", "2g", 0, 0.5, 0.8752], ["Sn", "1d", 0, 0, 0.5]]}}, "values": {"formation_energy_eV_per_atom": -0.602, "energy_above_hull_meV_per_atom": 35, "cohesive_energy_eV_per_atom": 3.38, "band_gap_eV": 0.0, "states_at_fermi_level_per_eV_per_atom": 0.39, "unenhanced_sommerfeld_coefficient_mJ_per_K2_per_mol_of_atoms": 0.93, "density_g_per_cm3": 9.43, "volume_Å3_per_atom": 25.13, "magnetic_order": "none", "formation_energy_with_spin_orbit_eV_per_atom": -0.614, "band_gap_with_spin_orbit_eV": 0.0, "states_at_fermi_level_with_spin_orbit_per_eV_per_atom": 0.39, "dimensions_of_bonding": 3, "is_polar": false, "nearest_neighbours_Å": {"Au–In": 2.7, "Au–Sn": 2.81, "Sr–Au": 3.6}, "neighbours": {"Sr": "8 Au (4 at 3.60 and 4 at 3.63 Å), 6 In (4 at 3.61 and 2 at 3.72 Å) and 2 Sn at 3.72 Å", "Au1 and Au2": "4 In at 2.74 Å, 4 Au at 3.36 Å and 4 Sr at 3.60 Å [distorted cuboctahedron]", "Au3": "3 In (1 at 2.70 and 2 at 2.81 Å), 2 Sn at 2.81 Å and 4 Sr at 3.63 Å", "In1": "4 Au at 2.81 Å, 4 Sn at 3.36 Å and 4 Sr at 3.72 Å [distorted cuboctahedron]", "In2": "5 Au (1 at 2.70 and 4 at 2.74 Å) and 4 Sr at 3.61 Å", "Sn": "4 Au at 2.81 Å, 4 In at 3.36 Å and 4 Sr at 3.72 Å [distorted cuboctahedron]"}, "lowest_mixture_of_other_formulas": [{"formula": "SrAu3In3", "space_group": "Pmmn", "share_of_atoms": 0.7, "formation_energy_eV_per_atom": -0.562, "structure_is_from": "the Materials Project"}, {"formula": "SrAuSn", "space_group": "Pnma", "share_of_atoms": 0.3, "formation_energy_eV_per_atom": -0.815, "structure_is_from": "the Materials Project"}], "energy_above_that_mixture_meV_per_atom": 35}, "notes_on_the_results": {"notes": ["No lower state came from starting with parallel spins."]}, "run_times": {"relaxation_and_ground_state": ["The learned potential PET-MAD, first guess at the structure, which DFT may not use (10 atoms): 12 s on 4 vCPUs (AMD EPYC).", "Our DFT code, r²SCAN single point, 5 runs (10 atoms): from 13 s (128 k-points, light settings) to 30 s (384 k-points) on 4 vCPUs (AMD EPYC), summing to 1.8 min.", "Our DFT code, r²SCAN relaxation (10 atoms, 144 k-points, 8 steps): 45 s on 4 vCPUs (AMD EPYC).", "Our DFT code, r²SCAN relaxation (10 atoms, 384 k-points, 5 steps): 20 s on 16 vCPUs (AMD EPYC).", "Our DFT code, r²SCAN single point with band energies (10 atoms, 196 k-points, bands at 101 k-points): 14 s on 16 vCPUs (AMD EPYC).", "Our DFT code, r²SCAN single point with density of states (10 atoms, 72 k-points, 576-point k-mesh for the density of states): 32 s on 4 vCPUs (AMD EPYC).", "Our DFT code, r²SCAN+SOC single point with density of states (10 atoms, 72 k-points, 576-point k-mesh for the density of states): 39 s on 16 vCPUs (AMD EPYC).", "Together these used 32 vCPU-minutes."]}}